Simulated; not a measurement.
{"formula": "HfNi4P2", "space_group": "P4_2/mnm", "property": "orbital make-up of the electronic states", "method": {"name": "r²SCAN, with Löwdin's projections of the states", "program": "our DFT code", "known_error": "In our tests on 61 crystals, our DFT code and VASP agreed within 0.05 eV on a centre and 1 point on a share nine times in ten, but another choice of orbitals often changes a share by 10 to 60% of itself, and typically moves a centre by 0.1 eV, or by 0.3 for an early metal's d and 0.7 for a metal's p."}, "notes": ["Our DFT code projects the states on free atoms' orbitals, made orthogonal by Löwdin's method, and our own script averages over energy, so counts and shares are approximate.", "A shell's centre is the mean energy of the middle 80% of its filled states, over all its element's atoms, and its marks are the means around their 10% and 90% points. Its count includes its share of the bonds, so a formally empty shell has one too.", "Energies are from the Fermi level, and states are counted down to −12 eV, or −17 for Hf 5d and P 3p. A shell may have gaps between its marks, so its centre is a mean and needn't be a level. Weight in a distant band can pull a mark far out, and the centre too.", "Densities of states are of both spins, and are converged to about 5%, except beside narrow peaks and in dips. Those at the Fermi level are averaged over about 0.1 eV, so beside a steep edge they take in its tail.", "The rest of the states lies in shells that aren't named, such as most elements' outer s, or in no orbital, as between the atoms. Most metals' empty p shells aren't projected on, so their neighbours' counts and shares take in part of that weight.", "These states are calculated without spin–orbit coupling, which would split Hf 5d."], "structure": {"cell": {"a": 6.874, "c": 3.53}, "sites": [["Hf", "2a", 0, 0, 0], ["Ni", "8i", 0.1672, 0.5833, 0], ["P", "4f", 0.2805, 0.2805, 0]], "relaxed_in": "r²SCAN", "starting_structure": "a calculated one from the Materials Project"}, "values": {"filled_shells": {"Hf 5d": {"electrons_per_atom": 3.3, "centre_eV": -3.52, "lower_mark_eV": null, "upper_mark_eV": -0.5}, "Ni 3d": {"electrons_per_atom": 8.8, "centre_eV": -2.37, "lower_mark_eV": -4.5, "upper_mark_eV": -0.8}, "P 3p": {"electrons_per_atom": 3.8, "centre_eV": -5.66, "lower_mark_eV": -7.6, "upper_mark_eV": -2.0}}, "states_at_the_fermi_level_per_eV_per_atom": 0.77, "mean_states_per_eV_per_atom_in_ranges_from_the_fermi_level": {"−1.5 to 0 eV": 1.12, "−0.3 to 0 eV": 0.76, "0 to 0.3 eV": 0.59, "0 to 1.5 eV": 0.37}, "shares_at_the_fermi_level_percent": {"Ni 3d": 66, "Hf 5d": 17, "P 3p": 12, "the rest": 5}, "states_at_the_fermi_level_per_eV_per_atom_of_its_element": {"Hf 5d": 0.93, "Ni 3d": 0.89, "P 3p": 0.32}}, "ground_state": {"method": "r²SCAN", "program": "our DFT code", "energy_above_hull_meV_per_atom": 0, "magnetic_order": "none"}, "notes_on_the_results": {"notes": ["Part of Hf 5d lies far down, among the s bands, which pull its lower mark down to −9.3 eV, so that isn't given as a value.", "Within 1.5 eV of the Fermi level the density of states, per eV and atom and averaged over about 0.1 eV, is highest (1.84) at −1.20 eV. Within 1.5 eV of the Fermi level it is lowest (0.16) at the upper end of that range."]}, "run_times": {"this_property": ["Our DFT code, r²SCAN single point with density of states (14 atoms, 250 k-points, 1,900-point k-mesh for the density of states): 27 s on 16 vCPUs (AMD EPYC)."]}}